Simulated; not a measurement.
{"formula": "CrFe14Al", "space_group": "P4/mmm", "property": "magnetic ground state among collinear orders", "method": {"name": "r²SCAN", "program": "dft", "known_error": "On metals of V to Ni other than oxides and halides in our tests, it told rightly whether a magnet has a net moment or is an antiferromagnet in 82 of 96, made strong magnets' net moments 14% too large on average, and gave moments to 13 of 22 that have no magnetic order. Its competing phases and elements may have used any of our builds. Put on one zero, their energies agreed within 0.13 meV per atom in nine of ten, but about one magnetic run in fifty ended in another state."}, "notes": ["The moments are spins alone, and a site's is that within a sphere whose radius is about 0.4 of its atom's shortest bond.", "A label such as Fe1 counts that element's sites, in the structure's order.", "Moments that are too large can reverse the polarisation's sign, as they do in iron.", "r²SCAN puts the magnetic metals Cr, Fe and Co too low in energy beside many of their compounds, so one that has been made can seem unstable, most of all where that element is among its competing phases.", "In our tests r²SCAN made most magnetic metals' net moments too large, a few by over half. A weak moment can be several times too large, and even a large one may not be real."], "caution": "Some of these results are doubtful; see the notes after them.", "structure": {"cell": {"a": 5.745, "c": 5.755}, "sites": [["Cr", "1a", 0, 0, 0], ["Fe", "1b", 0, 0, 0.5], ["Fe", "1d", 0.5, 0.5, 0.5], ["Fe", "2e", 0, 0.5, 0.5], ["Fe", "2f", 0, 0.5, 0], ["Fe", "8r", 0.2486, 0.2486, 0.2549], ["Al", "1c", 0.5, 0.5, 0]], "relaxed_in": "r²SCAN", "starting_structure": "a calculated one from the Alexandria database"}, "values": {"magnetic_order": "ferrimagnetic", "kind_of_order_is_decided_in_this_method": true, "net_moment_μB_per_formula_unit": 33.05, "magnetisation_T": 2.03, "site_moments_μB": {"Cr": -2.66, "Fe1": 2.58, "Fe2": 2.79, "Fe3": 2.81, "Fe4": 2.61, "Fe5": 2.72, "Al": -0.14}, "spin_polarisation_at_fermi_level_percent": -31, "list_of_orders": [{"order": "the ground state's order (spins opposed in none of the Fe1–Fe5 pairs at 2.46 Å, none of the Fe3–Fe5 pairs at 2.47 Å, none of the Fe2–Fe5 pairs at 2.48 Å, all of the Cr–Fe5 pairs at 2.50 Å and none of the Fe4–Fe5 pairs at 2.51 Å)", "energy_meV_per_magnetic_atom": 0}, {"order": "spins opposed in all of the Fe1–Fe5 pairs at 2.46 Å, none of the Fe3–Fe5 pairs at 2.47 Å, none of the Fe2–Fe5 pairs at 2.48 Å, all of the Cr–Fe5 pairs at 2.50 Å and none of the Fe4–Fe5 pairs at 2.51 Å", "energy_meV_per_magnetic_atom": 92}, {"order": "spins opposed in none of the Fe1–Fe5 pairs at 2.46 Å, half of the Fe3–Fe5 pairs at 2.47 Å, none of the Fe2–Fe5 pairs at 2.48 Å, all of the Cr–Fe5 pairs at 2.50 Å and none of the Fe4–Fe5 pairs at 2.51 Å", "energy_meV_per_magnetic_atom": 101}]}, "ground_state": {"method": "r²SCAN", "program": "dft", "energy_above_hull_meV_per_atom": 20}, "notes_on_the_results": {"notes": ["By their coarse meshes of k-points, the list's energies can be several meV off.", "The polarisation is averaged over about 0.1 eV, and is negative since it favours the minority spin.", "Spins are parallel out to 2.47 Å, and opposed in all of the Cr–Fe5 pairs at 2.50 Å and in none of the Fe4–Fe5 pairs at 2.51 Å.", "This is the lowest state found from 88 collinear starts. The list's distances and energies, per Cr or Fe atom, are from rougher runs with fewer k-points, on the structure relaxed from parallel spins. Some spins of a parallel start turned over by themselves, so there is no relaxed parallel state to compare with. The list leaves out further states, from +111 up."]}}